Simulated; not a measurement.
{"subject": "A step of wet etching: the Si–O bond of Si(OSi(OH)₃)₂(OH)–OSi(OH)₃, attacked in water by HF, with 3 further water molecules", "context": "The cluster is a free molecule that stands for one site of SiO₂, with no lattice to hold it. The etchant is met in dilute HF. Clusters and etchants are crossed systematically, so this needn't be a workable etch, and one step's rate isn't a film's etch rate.", "cluster_smiles": "O[Si](O)(O)O[Si:1](O)(O[Si](O)(O)O)[O:2][Si](O)(O)O", "etchant_smiles": "[FH:3]", "numbered_atoms": "1 is the centre, 2 leaves it, and 3 or an atom like it attacks. Protons on N, O, S and halogens are free to move, so the names are of the starting forms.", "total_charge": 0, "method": {"search": "A learned potential (OrbMol-v2), with a correction for the solvent that we fitted to DFT, searched at random for the complexes, intermediates and saddles, with protons passing directly or by way of the other molecules. It kept only paths on which the named etchant breaks the named bond, though a water may bind the centre too, and which leave the cluster's other bonds whole. So an attack by another of the molecules, on another bond or on a capping group may be faster. Most of that search ran on a quicker network that we taught to copy the potential, which then refined the lowest. All structures are closed shells, so no path by way of radicals, or of the solid's own electrons and holes, was searched.", "structures_and_vibrations": "B3LYP-D4 in PySCF, in a C-PCM continuum of water with SMD's radii (but at least 2 Å for metals), then converged the lowest candidates, followed each saddle downhill to both its ends by relaxations in short steps, and gave the vibrations, by differences of its forces. Its basis is def2-SVP on H to F, and def2-TZVP on heavier atoms without the main groups' f functions, with diffuse functions on N, chalcogens and halogens. Every structure, vibration and energy here is from DFT or beyond. ", "energies": "Final energies are single points by PySCF, in the def2-TZVPD basis with density fitting, in SMD's continuum of water at 25 °C, with SMD18's radii for Br and I and at least 2 Å for each metal. Elements past Kr have def2's scalar-relativistic core potentials, and there is no other relativity, no spin–orbit coupling and no counterpoise correction. The second continuum is C-PCM, with 1.2 times the van der Waals radii (1.32 Å for H, and at least 2.4 Å for metals) and no surface tensions. The values in a vacuum are on the same structures. There most ions with two or more negative charges don't bind their last electrons, which only the basis holds in. CCSD(T) is a composite estimate of its basis limit in a vacuum, with ωB97M-V's solvation energy added: Hartree–Fock in quadruple zeta, MP2's correlation extrapolated from triple and quadruple zeta (both by PySCF), and Psi4's DLPNO-CCSD(T) less its local MP2 in triple zeta, with its normal cut-offs, but for a tight one on pairs and looser ones on triples. The bases are jun-cc-pV(n+d)Z for H, B to F and Al to Cl, cc-pwCVnZ for the d block, and aug-cc-pwCVnZ less its highest diffuse shell for the heavier p block, with core potentials from Cu on. The d block's outer cores and the heavier p block's d shells are correlated, and other cores are frozen. On 14 small reactions of ours, the local approximation was 0.014 eV (0.6% of their mean size) from canonical CCSD(T) on average, and at most 0.04 eV (3%), and bound every complex a little too weakly.", "charges_and_bond_orders": "Charges, Wiberg's bond orders (both in intrinsic atomic orbitals) and frontier levels are ωB97M-V's in SMD. Atoms are numbered by their lines in that point's own structure, and angles are in degrees.", "free_energies": "A free energy adds to each method's energy the zero-point and thermal terms of a rigid rotor and harmonic oscillator, with Grimme's free-rotor entropy for soft modes, at 1 mol/L. Each state is the lowest arrangement that was found for it, with no symmetry number or entropy of conformers, so values are for one bond. Changes of conformer and of hydrogen bonds, the moves of protons away from an intermediate's centre or within the reactants' and products' complexes, and a metal's uptake of water are all taken to be fast.", "barriers_and_rates": "The barrier is the largest rise in free energy along the path, from the separate reactants, their complex, or any intermediate that is reached before that rise's top. B3LYP-D4, with estimated thermal terms, judges which minima off the path are so reached. But where such a minimum seemed deep enough to raise the barrier, and its way in lay within about 30 kJ/mol of that top, ωB97M-V at 25 °C settles it for all methods. Every method's barrier is along the path that is lowest by ωB97M-V, which needn't be its own lowest. Rates are Eyring's, with no tunnelling or recrossing. The continuum is that of pure water at 25 °C at every temperature, which is a rough stand-in for a hot or concentrated bath, and its own entropy is counted in the energy. Bringing molecules together costs a gas's entropy here, so a barrier from the separate reactants probably grows too fast with temperature, by roughly 15 kJ/mol in 100 K, and these rates give no reliable activation energy."}, "known_errors": "These calculations missed their check against measurements, in every method. On 31 measured rates of molecules in water, ωB97M-V's barriers are 13 kJ/mol (17%) off on average, which is over a hundredfold in rate. It orders 49 of 53 clearly different pairs of molecules' rates rightly, but its differences are about as far off as the measured ones are large. Against 19 etch rates of Si, Ge and their compounds, each taken as one site's barrier, it's 27 kJ/mol (30%) off, and orders only 16 of 21 clear pairs rightly, so it doesn't predict selectivities. Its 22 activation energies are 30 kJ/mol (51%) too low on average. No molecule tested an oxidation, fluoride's attack on Si, or any bond of Si or Ge but Si–O, and nothing tested HfO₂, ZrO₂, a low-k film or any III–V compound but AlN. For Si–O bonds, ωB97M-V's barriers are 13 kJ/mol (19%) too high on average for four methylsiloxanes with H₃O⁺ and OH⁻, but 30 (30%) too low against six etch rates of silica. In our own tests, three new searches in place of the one, with an earlier and less thorough way of following them up, moved 102 barriers by 4 kJ/mol (6%) on average, 13 of them by over 10, and by at most 26. Converging and vibrating the structures again in a triple-zeta basis on every atom moved 21 smaller cases' barriers by 1.2 kJ/mol (1.4%) on average, and by at most 4. The forces leave out the grid's response. Adding it, on a finer grid, moved 34 structures' free energies by 0.3 kJ/mol on average (0.4% of a typical barrier), and by at most 3.", "separate_reactants": {"about": "The zero of every level is the cluster alone at 1 mol/L, and the etchant together with its waters at 1 mol/L, each in the continuum.", "cluster": {"centre": "Si6", "centre's_charge": 1.98, "centre's_neighbours": [{"atoms": "Si6–O13", "group": "O(Si), which leaves", "length_ang": 1.62, "bond_order": 0.72, "charge": -1.02, "hydrogen_bonds_accepted": 0}, {"atoms": "Si6–O5", "group": "O(Si)", "length_ang": 1.625, "bond_order": 0.71, "charge": -1.02, "hydrogen_bonds_accepted": 0, "angle_from_the_leaving_atom": 110}, {"atoms": "Si6–O7", "group": "OH", "length_ang": 1.621, "bond_order": 0.78, "charge": -0.9, "hydrogen_bonds_accepted": 0, "angle_from_the_leaving_atom": 106}, {"atoms": "Si6–O8", "group": "O(Si)", "length_ang": 1.624, "bond_order": 0.71, "charge": -1.02, "hydrogen_bonds_accepted": 0, "angle_from_the_leaving_atom": 110}], "highest_filled_eV": -11.511, "lowest_empty_eV": 0.395}, "etchant_with_its_waters": {"molecules": "HF + 3 H₂O", "highest_filled_eV": -11.694}}, "mechanism": "associative: the centre takes a new group, and the bond breaks afterwards", "lowest_path_found": [{"point": "the reactants' complex", "molecules": "Si₄H₁₀O₁₃ + HF + 3 H₂O", "free_energy_at_25_C_kJ_per_mol": {"ωB97M-V": 14.7, "PBE0-D3(BJ)": 6.0, "r²SCAN-D4": 5.6, "LC-ωPBE-D3(BJ)": 14.3, "ωB97M-V in C-PCM": 17.2}, "energy_without_thermal_terms_by_ωB97M-V_kJ_per_mol": -53.8, "centre": "Si6", "centre's_charge": 1.98, "centre's_neighbours": [{"atoms": "Si6–O13", "group": "O(Si), which leaves", "length_ang": 1.62, "bond_order": 0.73, "charge": -1.02, "hydrogen_bonds_accepted": 0}, {"atoms": "Si6–O5", "group": "O(Si)", "length_ang": 1.618, "bond_order": 0.72, "charge": -1.02, "hydrogen_bonds_accepted": 0, "angle_from_the_leaving_atom": 111}, {"atoms": "Si6–O7", "group": "OH", "length_ang": 1.625, "bond_order": 0.77, "charge": -0.9, "hydrogen_bonds_accepted": 0, "angle_from_the_leaving_atom": 111}, {"atoms": "Si6–O8", "group": "O(Si)", "length_ang": 1.629, "bond_order": 0.7, "charge": -1.02, "hydrogen_bonds_accepted": 0, "angle_from_the_leaving_atom": 109}]}, {"point": "saddle 1", "what": "Between the two ends of its descents, Si6–F18 forms and H32 moves from F18 to O19.", "unstable_mode_per_cm": "182i", "that_mode_mostly_changes": ["Si6–F18", "F18–H32"], "free_energy_at_25_C_kJ_per_mol": {"ωB97M-V": 61.1, "PBE0-D3(BJ)": 60.9, "r²SCAN-D4": 53.1, "LC-ωPBE-D3(BJ)": 63.6, "ωB97M-V in C-PCM": 67.3}, "energy_without_thermal_terms_by_ωB97M-V_kJ_per_mol": -13.2, "centre": "Si6", "centre's_charge": 1.93, "centre's_neighbours": [{"atoms": "Si6–O13", "group": "O(Si), which leaves", "length_ang": 1.639, "bond_order": 0.69, "charge": -1.01, "hydrogen_bonds_accepted": 0}, {"atoms": "Si6–O5", "group": "O(Si)", "length_ang": 1.643, "bond_order": 0.68, "charge": -1.01, "hydrogen_bonds_accepted": 0, "angle_from_the_leaving_atom": 115}, {"atoms": "Si6–O7", "group": "OH", "length_ang": 1.64, "bond_order": 0.77, "charge": -0.9, "hydrogen_bonds_accepted": 0, "angle_from_the_leaving_atom": 119}, {"atoms": "Si6–O8", "group": "O(Si)", "length_ang": 1.677, "bond_order": 0.61, "charge": -1.02, "hydrogen_bonds_accepted": 0, "angle_from_the_leaving_atom": 100}, {"atoms": "Si6–F18", "group": "F", "length_ang": 2.171, "bond_order": 0.22, "charge": -0.63, "hydrogen_bonds_accepted": 1, "angle_from_the_leaving_atom": 83}], "other_changing_bonds": [{"atoms": "F18–H32", "length_ang": 1.302, "bond_order": 0.27}, {"atoms": "O19–H32", "length_ang": 1.084, "bond_order": 0.56}]}, {"point": "intermediate 1", "what": "an adduct", "molecules": "Si₄H₁₀O₁₃F⁻ + H₃O⁺ + 2 H₂O", "free_energy_at_25_C_kJ_per_mol": {"ωB97M-V": 53.2, "PBE0-D3(BJ)": 55.1, "r²SCAN-D4": 46.3, "LC-ωPBE-D3(BJ)": 55.9, "ωB97M-V in C-PCM": 62.4}, "energy_without_thermal_terms_by_ωB97M-V_kJ_per_mol": -26.6, "centre": "Si6", "centre's_charge": 1.92, "centre's_neighbours": [{"atoms": "Si6–O13", "group": "O(Si), which leaves", "length_ang": 1.665, "bond_order": 0.65, "charge": -1.02, "hydrogen_bonds_accepted": 0}, {"atoms": "Si6–O5", "group": "O(Si)", "length_ang": 1.673, "bond_order": 0.65, "charge": -1.02, "hydrogen_bonds_accepted": 0, "angle_from_the_leaving_atom": 116}, {"atoms": "Si6–O7", "group": "OH", "length_ang": 1.665, "bond_order": 0.73, "charge": -0.91, "hydrogen_bonds_accepted": 0, "angle_from_the_leaving_atom": 121}, {"atoms": "Si6–O8", "group": "O(Si)", "length_ang": 1.72, "bond_order": 0.55, "charge": -1.03, "hydrogen_bonds_accepted": 0, "angle_from_the_leaving_atom": 94}, {"atoms": "Si6–F18", "group": "F", "length_ang": 1.811, "bond_order": 0.41, "charge": -0.61, "hydrogen_bonds_accepted": 1, "angle_from_the_leaving_atom": 87}]}, {"point": "saddle 2", "what": "Between the two ends of its descents, Si6–O13 breaks and H32 moves from O20 to O13.", "unstable_mode_per_cm": "618i", "that_mode_mostly_changes": ["O13–H32", "O20–H32"], "free_energy_at_25_C_kJ_per_mol": {"ωB97M-V": 48.4, "PBE0-D3(BJ)": 51.8, "r²SCAN-D4": 41.2, "LC-ωPBE-D3(BJ)": 50.8, "ωB97M-V in C-PCM": 54.2}, "energy_without_thermal_terms_by_ωB97M-V_kJ_per_mol": -18.0, "note": "By ωB97M-V, with the thermal terms, it lies under a neighbouring minimum, and so is no barrier from that side.", "centre": "Si6", "centre's_charge": 1.93, "centre's_neighbours": [{"atoms": "Si6–O13", "group": "O(Si), which leaves", "length_ang": 1.932, "bond_order": 0.38, "charge": -0.93, "hydrogen_bonds_accepted": 1}, {"atoms": "Si6–O5", "group": "O(Si)", "length_ang": 1.643, "bond_order": 0.67, "charge": -1.02, "hydrogen_bonds_accepted": 0, "angle_from_the_leaving_atom": 88}, {"atoms": "Si6–O7", "group": "OH", "length_ang": 1.65, "bond_order": 0.76, "charge": -0.9, "hydrogen_bonds_accepted": 0, "angle_from_the_leaving_atom": 88}, {"atoms": "Si6–O8", "group": "O(Si)", "length_ang": 1.651, "bond_order": 0.67, "charge": -1.02, "hydrogen_bonds_accepted": 0, "angle_from_the_leaving_atom": 88}, {"atoms": "Si6–F18", "group": "F", "length_ang": 1.707, "bond_order": 0.49, "charge": -0.61, "hydrogen_bonds_accepted": 1, "angle_from_the_leaving_atom": 178}], "other_changing_bonds": [{"atoms": "O13–H32", "length_ang": 1.226, "bond_order": 0.4}, {"atoms": "O20–H32", "length_ang": 1.2, "bond_order": 0.43}]}, {"point": "the products' complex", "molecules": "Si₃H₇O₉F + SiH₄O₄ + 3 H₂O", "free_energy_at_25_C_kJ_per_mol": {"ωB97M-V": 7.8, "PBE0-D3(BJ)": 4.7, "r²SCAN-D4": 0.9, "LC-ωPBE-D3(BJ)": 12.3, "ωB97M-V in C-PCM": 10.9}, "energy_without_thermal_terms_by_ωB97M-V_kJ_per_mol": -65.1, "centre": "Si6", "centre's_charge": 2.02, "centre's_neighbours": [{"atoms": "Si6–O13", "group": "OH(Si), which leaves", "length_ang": 5.951, "bond_order": 0, "charge": -0.92, "hydrogen_bonds_accepted": 0}, {"atoms": "Si6–O5", "group": "O(Si)", "length_ang": 1.606, "bond_order": 0.74, "charge": -1.02, "hydrogen_bonds_accepted": 0}, {"atoms": "Si6–O7", "group": "OH", "length_ang": 1.617, "bond_order": 0.77, "charge": -0.9, "hydrogen_bonds_accepted": 1}, {"atoms": "Si6–O8", "group": "O(Si)", "length_ang": 1.611, "bond_order": 0.74, "charge": -1.02, "hydrogen_bonds_accepted": 0}, {"atoms": "Si6–F18", "group": "F", "length_ang": 1.605, "bond_order": 0.63, "charge": -0.58, "hydrogen_bonds_accepted": 0}]}], "barrier": {"at_25_C_kJ_per_mol": {"ωB97M-V": 61.1, "PBE0-D3(BJ)": 60.9, "r²SCAN-D4": 53.1, "LC-ωPBE-D3(BJ)": 63.6, "ωB97M-V in C-PCM": 67.3}, "range_over_the_methods_kJ_per_mol": 14.2, "that_range_as_percent_of_ωB97M-V's_barrier": 23, "by_ωB97M-V_it_runs": "from the separate reactants to saddle 1", "its_parts_by_ωB97M-V_kJ_per_mol": {"energy_in_a_vacuum": -3.9, "the_continuum": -9.3, "zero_point_energy": 13.2, "thermal_enthalpy": -4.7, "minus_T_times_entropy": 65.8}, "the_same_rise_by_the_structures'_B3LYP-D4_kJ_per_mol": 50.6}, "rates": [{"celsius": 25, "barrier_by_ωB97M-V_kJ_per_mol": 61.1, "log10_of_the_rate_per_second_with_1_mol_per_L_of_etchant": {"ωB97M-V": 2.1, "PBE0-D3(BJ)": 2.1, "r²SCAN-D4": 3.5, "LC-ωPBE-D3(BJ)": 1.7, "ωB97M-V in C-PCM": 1.0}, "log10_of_the_dilute_rate_constant_from_the_separate_reactants_by_ωB97M-V_L_per_mol_s": 2.1}, {"celsius": 80, "barrier_by_ωB97M-V_kJ_per_mol": 73.6, "log10_of_the_rate_per_second_with_1_mol_per_L_of_etchant": {"ωB97M-V": 2.0, "PBE0-D3(BJ)": 2.0, "r²SCAN-D4": 3.2, "LC-ωPBE-D3(BJ)": 1.6, "ωB97M-V in C-PCM": 1.1}}], "net_reaction": {"about": "That bond's reaction with the neutral reagent, between separate molecules in the continuum with no explicit water, each at 1 mol/L but for water, which is pure. Against eight measured equilibria, ωB97M-V's net reactions are 28 kJ/mol (109%) too favourable for the four in which HF replaces a borate's OH, and 6 (47%) off on average for the rest. Against the NBS tables (Wagman et al., J. Phys. Chem. Ref. Data 11, Suppl. 2, 1982), ωB97M-V in SMD hydrates a lone HF 14 kJ/mol (43%) too weakly, and a water 4 kJ/mol (16%) too strongly, which by itself makes the side with HF too high.", "smiles": "F + O[Si](O)(O)O[Si](O)(O[Si](O)(O)O)O[Si](O)(O)O >> O[Si](O)(O)O + O[Si](O)(O)O[Si](O)(F)O[Si](O)(O)O", "free_energy_at_25_C_kJ_per_mol": {"ωB97M-V": -20.0, "PBE0-D3(BJ)": -14.0, "r²SCAN-D4": -20.0, "LC-ωPBE-D3(BJ)": -15.1, "CCSD(T)": -19.2, "ωB97M-V in C-PCM": -14.5}, "energy_without_thermal_terms_by_ωB97M-V_kJ_per_mol": 1.0}, "other_saddles_or_held_points": {"about": "These are the structures' own B3LYP-D4 energies, with no thermal terms, above the reactants' complex. None is on the paths above.", "list": [{"between": ["the products' complex", "an adduct"], "is_a_saddle": true, "energy_kJ_per_mol": 49.6, "changing_bonds_ang": ["Si–O 2.11"]}, {"between": ["intermediate 1", "an adduct"], "is_a_saddle": true, "energy_kJ_per_mol": 53.9, "changing_bonds_ang": ["O–H 1.20", "O–H 1.21"]}]}, "starts_in_the_search": 10785, "series": ["Si(OH)–OSi(OH)₃, with OH or OSi(OH)₃ on the centre, in which what changes is the number of OSi(OH)₃ groups on the centre", "Si(OSi(OH)₃)₂(OH)–OSi(OH)₃ with each etchant"], "structures_ang": {"the separate cluster": ["O -2.618 0.255 -0.659", "Si -1.614 1.100 -1.651", "O -2.492 2.291 -2.328", "O -0.960 0.195 -2.828", "O -0.476 1.691 -0.649", "Si 0.790 1.401 0.327", "O 1.569 2.771 0.706", "O 1.781 0.346 -0.412", "Si 2.101 -1.190 -0.841", "O 3.571 -1.328 -1.524", "O 2.015 -2.190 0.434", "O 0.990 -1.519 -2.007", "O 0.267 0.775 1.727", "Si -0.716 -0.277 2.486", "O -0.092 -1.750 2.104", "O -2.259 -0.089 2.021", "O -0.628 -0.115 4.102", "H -3.347 -0.261 -1.034", "H -2.120 2.798 -3.066", "H -0.255 -0.455 -2.589", "H 2.009 3.285 0.012", "H 4.362 -1.338 -0.964", "H 1.265 -2.086 1.068", "H 0.954 -2.401 -2.408", "H -0.553 -2.557 2.381", "H -2.454 0.027 1.059", "H -1.088 0.621 4.533"], "the reactants' complex": ["O 0.742 2.833 3.038", "Si 0.577 1.509 2.106", "O 1.952 1.501 1.216", "O 0.395 0.194 3.048", "O -0.707 1.637 1.107", "Si -1.565 1.133 -0.169", "O -2.653 2.302 -0.473", "O -2.315 -0.265 0.201", "Si -2.226 -1.682 0.990", "O -0.772 -1.884 1.694", "O -3.395 -1.615 2.121", "O -2.425 -2.926 -0.065", "O -0.608 0.890 -1.453", "Si 0.742 0.208 -2.085", "O 1.478 1.288 -3.046", "O 1.730 -0.203 -0.834", "O 0.383 -1.068 -3.018", "F 1.579 3.808 -2.127", "O 2.687 3.806 0.004", "O 1.287 -2.630 0.196", "O -0.322 -3.390 -1.824", "H 0.096 3.002 3.740", "H 1.976 0.857 0.457", "H -0.032 -0.601 2.648", "H -3.248 2.219 -1.232", "H 0.013 -2.211 1.166", "H -3.537 -2.375 2.705", "H -3.272 -3.017 -0.531", "H 1.519 2.226 -2.752", "H 1.646 -1.111 -0.433", "H 0.096 -1.925 -2.611", "H 0.860 -3.115 -0.553", "H 2.386 4.542 0.562", "H 2.441 2.977 0.494", "H 2.040 3.820 -1.202", "H 1.987 -3.201 0.547", "H -0.388 -4.208 -2.340", "H -1.147 -3.325 -1.292"], "saddle 1": ["O 0.971 -2.829 -0.539", "Si 0.484 -1.419 -1.180", "O 0.056 -1.716 -2.734", "O 1.678 -0.288 -1.213", "O -0.819 -0.790 -0.455", "Si -1.379 -0.153 0.952", "O -2.883 -0.547 1.477", "O -0.549 -1.117 2.044", "Si 0.622 -1.658 2.971", "O 1.737 -0.462 3.146", "O 1.248 -2.953 2.163", "O 0.169 -2.075 4.483", "O -0.766 1.317 1.337", "Si 0.567 2.232 1.230", "O 0.557 3.256 -0.030", "O 1.883 1.250 1.057", "O 0.596 3.095 2.617", "F -2.600 1.021 -0.406", "O -1.807 1.616 -2.575", "O 0.795 2.018 -2.439", "O -2.038 -0.516 -4.026", "H 1.122 -2.920 0.432", "H 0.587 -2.322 -3.273", "H 1.880 0.211 -0.383", "H -3.579 -0.104 0.967", "H 2.469 -0.560 3.775", "H 1.994 -3.446 2.538", "H -0.391 -2.855 4.614", "H 0.676 2.890 -0.941", "H 2.015 0.618 1.806", "H 1.277 3.775 2.732", "H -2.141 1.348 -1.580", "H -1.945 0.799 -3.169", "H -0.816 1.785 -2.552", "H 1.275 2.374 -3.203", "H 1.241 1.176 -2.183", "H -2.862 -0.997 -3.852", "H -1.325 -1.053 -3.606"], "intermediate 1": ["O 0.967 -2.843 -0.537", "Si 0.447 -1.451 -1.198", "O 0.116 -1.766 -2.778", "O 1.604 -0.278 -1.193", "O -0.931 -0.880 -0.580", "Si -1.430 -0.064 0.793", "O -2.695 -0.607 1.730", "O -0.285 -0.866 1.795", "Si 0.643 -1.543 2.869", "O 1.899 -0.509 3.133", "O 1.163 -2.954 2.180", "O -0.008 -1.833 4.343", "O -0.770 1.446 1.031", "Si 0.617 2.254 1.190", "O 0.785 3.378 0.019", "O 1.921 1.249 1.071", "O 0.562 3.000 2.645", "F -2.665 0.739 -0.262", "O -1.877 1.553 -2.529", "O 0.669 2.031 -2.383", "O -1.936 -0.485 -4.038", "H 1.081 -2.928 0.439", "H 0.778 -2.208 -3.330", "H 1.832 0.183 -0.347", "H -3.563 -0.320 1.413", "H 2.592 -0.709 3.780", "H 1.799 -3.521 2.641", "H -0.677 -2.528 4.432", "H 0.783 3.039 -0.906", "H 2.061 0.630 1.828", "H 1.309 3.557 2.910", "H -2.184 1.254 -1.613", "H -1.956 0.728 -3.157", "H -0.883 1.772 -2.474", "H 1.089 2.335 -3.202", "H 1.115 1.187 -2.130", "H -2.751 -1.004 -3.945", "H -1.220 -1.040 -3.642"], "saddle 2": ["O 2.851 -1.521 0.381", "Si 2.862 -0.583 -0.950", "O 4.338 0.104 -1.075", "O 2.596 -1.389 -2.357", "O 1.626 0.452 -0.942", "Si 0.676 1.536 -0.154", "O 0.187 2.950 -0.849", "O 0.088 1.068 1.316", "Si -0.136 -0.228 2.258", "O -1.753 -0.216 2.565", "O 0.734 -0.107 3.620", "O 0.306 -1.609 1.488", "O -0.853 0.678 -0.965", "Si -0.952 -0.611 -1.982", "O -2.425 -0.647 -2.670", "O -0.693 -1.909 -0.988", "O 0.077 -0.607 -3.238", "F 2.006 2.335 0.558", "O 2.926 1.345 2.991", "O -2.822 1.080 0.392", "O -4.629 -0.258 -1.048", "H 1.989 -1.667 0.835", "H 4.761 0.447 -0.273", "H 3.197 -2.081 -2.669", "H -0.595 2.868 -1.413", "H -2.181 -0.959 3.016", "H 1.576 0.418 3.521", "H -0.138 -1.812 0.625", "H -3.235 -0.540 -2.121", "H -0.701 -2.804 -1.361", "H 1.003 -0.886 -3.063", "H -1.862 0.904 -0.306", "H 2.659 1.772 2.151", "H 3.135 2.078 3.591", "H -3.591 0.615 -0.041", "H -2.634 0.610 1.242", "H -5.374 0.235 -1.428", "H -5.018 -1.057 -0.656"], "the products' complex": ["O 0.807 2.310 3.456", "Si 0.996 1.416 2.108", "O 2.207 2.001 1.203", "O 1.266 -0.084 2.704", "O -0.363 1.402 1.196", "Si -1.647 0.778 0.461", "O -1.704 1.179 -1.105", "O -1.735 -0.824 0.607", "Si -0.981 -2.242 0.940", "O 0.635 -2.012 0.831", "O -1.380 -2.786 2.405", "O -1.401 -3.336 -0.205", "O 1.209 -1.506 -4.234", "Si 0.298 -1.455 -2.875", "O -0.990 -0.489 -3.144", "O 1.119 -0.928 -1.551", "O -0.080 -3.018 -2.622", "F -2.949 1.376 1.185", "O -0.717 -1.131 4.393", "O -0.295 3.234 -2.002", "O 1.866 1.634 -1.433", "H 0.758 3.275 3.381", "H 2.145 1.892 0.216", "H 1.223 -0.835 2.066", "H -1.241 2.005 -1.425", "H 0.952 -1.625 -0.031", "H -1.176 -2.215 3.200", "H -2.335 -3.560 -0.341", "H -1.313 0.078 -2.405", "H 1.391 0.031 -1.504", "H -0.578 -3.242 -1.804", "H 1.367 -0.680 -4.714", "H -0.383 -1.565 5.194", "H 0.067 -0.707 3.981", "H -0.329 4.062 -1.496", "H -0.483 3.483 -2.921", "H 2.627 1.832 -2.001", "H 1.146 2.249 -1.715"]}, "run_times": ["search by a learned potential (OrbMol-v2) plus a model of solvation (38 atoms): 1,006 s on 32 vCPUs (Intel Xeon).", "convergence of saddles, with the descents to their ends, by B3LYP-D4 in C-PCM water, in PySCF, 4 runs (38 atoms): 1,749 to 3,376 s each on 16 vCPUs (AMD EPYC, Intel Xeon).", "relaxation of the lowest candidates by B3LYP-D4 in C-PCM water, in PySCF, 4 runs (27 to 38 atoms): 616 to 1,516 s each on 16 vCPUs (AMD EPYC, Intel Xeon).", "vibrations by B3LYP-D4 in C-PCM water, in PySCF, 11 runs (27 to 38 atoms): 1,330 to 2,030 s each on 32 vCPUs (AMD EPYC, Intel Xeon).", "search by a learned potential (OrbMol-v2) plus a model of solvation, 3 runs (11 to 27 atoms): 238 to 611 s each on 16 vCPUs (AMD EPYC).", "relaxation of the lowest candidates by B3LYP-D4 in C-PCM water, in PySCF, 3 runs (2 to 11 atoms): 12 to 117 s each on 4 vCPUs (AMD EPYC).", "vibrations by B3LYP-D4 in C-PCM water, in PySCF, 3 runs (2 to 11 atoms): 7 to 113 s each on 4 vCPUs (AMD EPYC).", "search by a learned potential (OrbMol-v2) plus a model of solvation, 2 runs (2 to 9 atoms): 11 to 208 s each on 4 vCPUs (AMD EPYC).", "relaxation of the lowest candidates by B3LYP-D4 in C-PCM water, in PySCF (20 atoms): 284 s on 8 vCPUs (AMD EPYC).", "vibrations by B3LYP-D4 in C-PCM water, in PySCF (20 atoms): 768 s on 16 vCPUs (AMD EPYC).", "def2-TZVPD single points in PySCF, in four functionals in SMD water, and in ωB97M-V also in C-PCM and a vacuum, 5 runs (38 atoms): 972 to 1,385 s each on 16 vCPUs (AMD EPYC, Intel Xeon).", "def2-TZVPD single points in PySCF, in four functionals in SMD water, and in ωB97M-V also in C-PCM and a vacuum (27 atoms): 858 s on 8 vCPUs (AMD EPYC).", "def2-TZVPD single points in PySCF, in four functionals in SMD water, and in ωB97M-V also in C-PCM and a vacuum, 4 runs (2 to 20 atoms): 11 to 906 s each on 4 vCPUs (AMD EPYC, Intel Xeon)."]}